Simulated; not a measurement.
{"formula": "Au2HfIn", "space_group": "P4/mmm", "property": "electric field gradients and quadrupole couplings", "method": {"name": "r²SCAN", "program": "dft", "known_error": "These runs use the DFT code's usual PAW data, as the ground state did."}, "notes": ["The gradients are for atoms at rest. Vzz is the tensor's principal value of largest size. A coupling is the size of eQVzz/h, for the isotope's tabulated quadrupole moment Q (Stone, IAEA, INDC(NDS)-0833, 2021).", "Spin–orbit coupling is left out, which can move the gradients at and beside Au, Hf and In. In our tests it moved some heavy elements' by next to nothing, and Bi's in Bi₂Se₃ by over half.", "The gradients are those of the magnetic state, whose order, uneven filling of the orbitals or slight distortion can give a site a gradient or an asymmetry that the structure's symmetry forbids. Where it makes a site's atoms differ, the largest is given. An NQR line leaves out the hyperfine field of that order, which would split it.", "The remaining notes are on the crystal's structure and ground state.", "r²SCAN can give a metal moments that are too large, or that the real one lacks, and can choose the wrong order."], "caution": "Some of these results are doubtful; see the notes after them.", "structure": {"cell": {"a": 3.229, "c": 7.52}, "sites": [["Au", "2g", 0, 0, 0.2397], ["Hf", "1c", 0.5, 0.5, 0], ["In", "1d", 0.5, 0.5, 0.5]], "relaxed_in": "r²SCAN", "starting_structure": "a calculated one from the Alexandria database"}, "values": {"sites": {"Au": {"Vzz_1e21_V_per_m2": -2.33, "asymmetry": 0.0, "Vzz_axis": "along c", "isotope": "197Au", "quadrupole_coupling_size_MHz": 30.9, "highest_NQR_line_MHz": 15.4}, "Hf": {"Vzz_1e21_V_per_m2": 9.78, "asymmetry": 0.0, "isotope": "177Hf", "quadrupole_coupling_size_MHz": 797, "highest_NQR_line_MHz": 171}, "In": {"Vzz_1e21_V_per_m2": -3.5, "asymmetry": 0.0, "isotope": "115In", "quadrupole_coupling_size_MHz": 65.4, "highest_NQR_line_MHz": 10.9}}}, "ground_state": {"method": "r²SCAN", "program": "dft", "energy_above_hull_meV_per_atom": 120, "magnetic_order": "antiferromagnetic", "kind_of_order_is_decided_in_this_method": false}, "notes_on_the_results": {"notes": ["At Au, a coarser mesh of k-points changes the gradient by 14%.", "By Löwdin's projections in the DFT code, Au's d orbitals hold 9.58 electrons, and dxy + dx²−y² − (dxz + dyz)/2 − dz² is +0.03, with z along the axis of Vzz. These counts move charge from anions to cations, so they compare only between sites with like neighbours, and to about 0.03 electron. A positive imbalance makes Vzz more positive, but uneven p orbitals, which aren't counted, often outweigh it.", "The gradient at Au is less sure than the known error says. Those of linear gold(I) were 11 to 38% too small, and those of square-planar gold(III) up to 1.9 mm/s off, most of all where the measured one is near zero.", "At Hf and In, a coarser mesh of k-points may change the gradient by up to a quarter, or by 0.04 × 10²¹ V/m² where it is small.", "The remaining notes are on the crystal's structure and ground state.", "Another structure of this formula, one from the Materials Project in space group Fm-3m, lies 54 meV per atom below the crystal.", "The magnetic order is undecided, since the lowest states are too close to rank with confidence."]}, "run_times": {"this_property": ["r²SCAN single point with electric field gradients (8 atoms, 2,592 k-points, spin-polarised): 53 s on 16 vCPUs (Intel Xeon).", "r²SCAN single point with electric field gradients on a coarser k-mesh as a check (8 atoms, 1,176 k-points, spin-polarised): 72 s on 4 vCPUs (Intel Xeon).", "r²SCAN single point (8 atoms, 1,350 k-points, spin-polarised): 66 s on 16 vCPUs (Intel Xeon).", "Together these used 37 vCPU-minutes."]}}